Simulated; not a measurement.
{"formula": "Gd6NiTe2", "space_group": "P-62m", "property": "phonon spectrum", "method": {"name": "harmonic phonons by finite displacements in r²SCAN+rVV10", "program": "The DFT code for the forces and phonopy 4.13 for the interpolation, with our own scripts for the force constants and sums", "known_error": "In our tests on crystals that r²SCAN makes magnetic metals, the highest optical frequency at Γ, without any longitudinal shift, was typically 4% from the measured one and at worst 19% (12 crystals), but it gave a stable ferromagnet (hcp Co) a large imaginary mode in two programs."}, "notes": ["The force constants are from frozen waves at 6 distinct wavevectors, on a superlattice that is at least 15 Å across.", "The electrons are smeared by 0.15 eV, which weakens any anomaly that comes from the Fermi surface.", "The sums over the modes are given whether or not the crystal survives to each temperature, and leave out anharmonicity, thermal expansion, the electrons' part and the spins' part.", "The k-points can move a metal's low modes far: in our tests a denser mesh raised one by half in one metal, and made a large imaginary one real in another.", "An instability that the Fermi surface causes between the calculated wavevectors could be missed, as could a weak one to a uniform strain.", "The Debye temperature is that of a Debye spectrum with the same mean frequency, and can lie far from the usual one, which rests on the sound waves.", "The dispersion's lines are in the reciprocal axes of the conventional cell, and run from Γ up to the wave that doubles the primitive cell. A point with * is interpolated, which is least sure for the lowest branches, and can make a real mode imaginary.", "The values leave out spin–orbit coupling."], "caution": "The crystal's structure or ground state is in some doubt; see the notes after the results.", "values": {"has_imaginary_modes": false, "highest_frequency_cm-1": 169, "optical_frequencies_at_gamma_cm-1": [60, 60, 71, 71, 73, 73, 75, 78, 82, 94, 94, 101, 101, 102, 106, 122, 122, 123, 127, 127, 132, 132, 132, 143], "frequencies_at_zone_boundary_cm-1": {"M": [37, 43, 47, 48, 64, 68, 69, 70, 71, 78, 81, 85, 85, 89, 100, 106, 108, 110, 116, 117, 122, 122, 129, 134, 135, 137, 145], "L": [50, 56, 62, 72, 77, 77, 78, 80, 82, 88, 89, 90, 93, 94, 100, 106, 108, 111, 113, 116, 123, 126, 127, 128, 130, 133, 168], "A": [51, 51, 65, 74, 77, 77, 85, 85, 87, 87, 93, 93, 95, 96, 96, 99, 100, 105, 112, 112, 120, 121, 121, 132, 136, 136, 166]}, "dispersion_cm-1": {"(ζ, 0, 0)": {"ζ = 0": [0, 0, 0, 60, 60, 71, 71, 73, 73, 75, 78, 83, 94, 94, 101, 101, 102, 106, 122, 122, 123, 127, 127, 132, 132, 132, 143], "ζ = 1/4*": [20, 25, 38, 55, 62, 65, 69, 71, 74, 78, 81, 86, 87, 95, 97, 102, 108, 110, 117, 119, 123, 125, 128, 131, 134, 137, 144], "ζ = 1/2": [37, 43, 47, 48, 64, 68, 69, 70, 71, 78, 81, 85, 85, 89, 100, 106, 108, 110, 116, 117, 122, 122, 129, 134, 135, 137, 145]}, "(ζ, ζ, 0)": {"ζ = 0": [0, 0, 0, 60, 60, 71, 71, 73, 73, 75, 78, 83, 94, 94, 101, 101, 102, 106, 122, 122, 123, 127, 127, 132, 132, 132, 143], "ζ = 1/3*": [47, 47, 49, 52, 55, 55, 74, 74, 74, 80, 80, 84, 84, 89, 100, 102, 107, 107, 119, 119, 121, 121, 133, 133, 134, 136, 146], "ζ = 1/2": [37, 43, 47, 48, 64, 68, 69, 70, 71, 78, 81, 85, 85, 89, 100, 106, 108, 110, 116, 117, 122, 122, 129, 134, 135, 137, 145]}, "(0, 0, ζ)": {"ζ = 0": [0, 0, 0, 60, 60, 71, 71, 73, 73, 75, 78, 83, 94, 94, 101, 101, 102, 106, 122, 122, 123, 127, 127, 132, 132, 132, 143], "ζ = 1/4": [44, 44, 56, 56, 57, 69, 73, 76, 76, 82, 82, 87, 87, 89, 97, 101, 101, 116, 116, 120, 123, 124, 127, 127, 129, 129, 156], "ζ = 1/2": [51, 51, 65, 74, 77, 77, 85, 85, 87, 87, 93, 93, 95, 96, 96, 99, 100, 105, 112, 112, 120, 121, 121, 132, 136, 136, 166]}}, "density_of_states": {"bin_width_cm-1": 10, "percent_of_modes": [0, 0, 1, 2, 3, 8, 7, 11, 14, 10, 9, 11, 12, 9, 1, 1, 1]}, "mean_frequency_cm-1": 95, "mean_frequency_by_element_cm-1": {"Gd": 89, "Ni": 113, "Te": 106}, "debye_temperature_of_the_mean_frequency_K": 183, "widest_gap_cm-1": 6, "branch_groups": [{"branches": 26, "range_cm-1": [0, 137], "kinetic_energy_percent": {"Gd": 68, "Te": 23}}, {"branches": 1, "range_cm-1": [143, 169], "kinetic_energy_percent": {"Ni": 74, "Gd": 25}}], "zero_point_energy_meV_per_atom": 17.7, "vibrational_free_energy_meV_per_atom": {"50 K": 16, "100 K": 9, "200 K": -21, "298 K": -64, "600 K": -238, "1000 K": -529}, "vibrational_entropy_J_per_K_mol_atoms": {"50 K": 8.1, "100 K": 20.5, "200 K": 36.4, "298 K": 46.0, "600 K": 63.3, "1000 K": 76.0}, "isochoric_heat_capacity_J_per_K_mol_atoms": {"50 K": 14.0, "100 K": 21.2, "200 K": 23.9, "298 K": 24.5, "600 K": 24.8, "1000 K": 24.9}, "isochoric_specific_heat_at_298_K_J_per_g_K": 0.175, "mean_on_site_force_constant_N_per_m": {"Gd": 79, "Ni": 48, "Te": 90}, "rms_displacement_along_one_axis_at_298_K_Å": {"Gd": 0.096, "Ni": 0.126, "Te": 0.09}, "rms_displacement_along_one_axis_at_0_K_Å": {"Gd": 0.037, "Ni": 0.054, "Te": 0.037}, "rms_displacement_by_axis_at_298_K_Å": {"Gd": {"c": 0.101, "perpendicular to c": 0.093}, "Ni": {"c": 0.105, "perpendicular to c": 0.135}, "Te": {"c": 0.09, "perpendicular to c": 0.091}}}, "structure": {"cell": {"a": 8.378, "c": 3.992}, "sites": [["Gd", "3f", 0.4085, 0, 0], ["Gd", "3g", 0.7637, 0, 0.5], ["Ni", "1a", 0, 0, 0], ["Te", "2d", "1/3", "2/3", 0.5]], "relaxed_in": "r²SCAN+rVV10", "starting_structure": "a calculated one from the Open Quantum Materials Database"}, "ground_state": {"method": "r²SCAN+rVV10", "program": "dft", "energy_above_hull_meV_per_atom": 0, "magnetic_order": "ferromagnetic"}, "notes_on_the_results": {"notes": ["The zone's boundary is listed only where a wave doubles the cell. The softest mode there has 79% of its kinetic energy on Gd and 13% on Te, and moves the atoms mostly perpendicular to c.", "The forces are those of its calculated ferromagnetic order at 0 K.", "The remaining notes are on the crystal's structure and ground state.", "r²SCAN+rVV10 can choose the wrong magnetic order in a metal."]}, "run_times": {"this_property": ["r²SCAN+rVV10 single point, 29 runs (spin-polarised): from 70 s (9 atoms, 576 k-points) to 15 min (18 atoms, 288 k-points) on 16 vCPUs, summing to 4.7 h.", "r²SCAN+rVV10 single point, 11 runs (36 atoms, 144 k-points, spin-polarised): 13 to 22 min each on 32 vCPUs (Intel Xeon), summing to 2.9 h.", "phonopy, phonon spectrum and thermal properties from given force constants (9 atoms): 2 s on 4 vCPUs (AMD EPYC).", "phonopy, phonon density of states from given force constants (9 atoms): 1 s on 4 vCPUs (AMD EPYC).", "phonopy, phonon dispersion from given force constants (9 atoms): 2 s on 4 vCPUs (AMD EPYC).", "Together these used 168 vCPU-hours."]}}